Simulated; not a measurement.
{"material": "amorphous SiO₂/largely crystalline HfO₂ with an oxide layer of 50% Al and 50% Lu", "family": "dipole layers between amorphous silica and largely crystalline hafnia", "design": {"dopant": "Al", "codopant": "Lu", "share": 50}, "added_cations_1e14_per_cm2": {"Al": 3.63, "Lu": 3.63}, "method": "Learned potentials made this structure. NEP89 quenched the two films, and PET-MAD relaxed them, and then, with every mass set to 25 u, melted the middle of the stack at 5000 K, held it at 3200 K for 4.5 ps, cooled it to 1400 K in 9 ps and then to 100 K, and relaxed it. r²SCAN at 500 eV (PAW, Γ point, dipole correction) then relaxed it for up to 12 steps, towards 0.12 eV/Å. Atoms tagged 0 stayed where the potentials put them, and those tagged 2 moved as one body. The undoped stacks' and crystalline oxides' values were calculated beforehand in the DFT code, with the same PAW files. A threshold shift is the vacuum step of a blank, which is the same stack with a layer of HfO₂, less this stack's.", "check_against_measurements": "This method missed its check: for six elements, differences between mean shifts were 0.32 V off, where 0.25 was allowed and predicting no change gives 0.44. That supports a large change's direction, and not its size. The other quantities are unchecked. Measured with Al alone, in other stacks: +40 mV for each 10¹⁴/cm² (Suarez-Segovia et al., IEEE Electron Device Letters), and +0.12 V for 0.56 nm of its oxide (Zheng et al., IEEE Transactions on Electron Devices, 2022). No measured shift was compared for Lu.", "limits": "There is no silicon channel, gate metal or fixed charge, and the layer was put at the interface by hand. The potentials have no explicit long-range electrostatics. PET-MAD's energies favour large dipoles more than r²SCAN's do, so it probably exaggerates differences between layers. The slab's free faces can set its gap. The melt's height is fixed by an assumed volume for each oxide, which the added thickness mostly repeats.", "note": "This is one small glass. Its step scatters from glass to glass by 0.6 to 1.2 V, depending on the layer, so only the mean of many is a prediction. A state's shares are as the DFT code divides it among the atoms, and another division would give other shares.", "zero_of_the_shifts": "The blank only adds HfO₂ to HfO₂, which should shift nothing, yet its vacuum step lies 0.26 ± 0.05 V from that of the stack with no layer, for an unknown cause. So the zero of these shifts is unsure by about that much, and those from the blank were mostly more negative than the measured ones. This layer's mean shift is negative from the blank and positive from the stack with no layer, so the calculation doesn't show which way it moves a threshold.", "threshold_shift_of_all_cells_V": {"mean": -0.135, "standard_error": 0.084, "cells": 128, "mean_from_the_stack_with_no_layer": 0.13}, "r2SCAN": {"vacuum_step_hafnia_less_silica_eV": -2.344, "slab_gap_eV": 3.747, "highest_filled_state_shares": {"Si": 0.0, "O": 0.93, "Hf": 0.05, "Lu": 0.01, "Al": 0.0}, "lowest_empty_state_shares": {"Si": 0.0, "O": 0.4, "Hf": 0.6, "Lu": 0.0, "Al": 0.0}, "threshold_shift_V": 0.549, "largest_force_left_eV_per_angstrom": 0.078, "dopants": {"Al": {"effective_coordination_number": 4.09, "oxygen_bond_angstrom": 1.786, "share_of_its_oxygens_on_Si": 0.56, "share_of_its_oxygens_on_Hf": 0.5}, "Lu": {"effective_coordination_number": 5.36, "oxygen_bond_angstrom": 2.204, "share_of_its_oxygens_on_Si": 0.43, "share_of_its_oxygens_on_Hf": 0.62}}, "Si_O_Si_bridges": 38, "oxygens_on_one_Si": 19, "O_O_bonds": 0}, "structure_from_the_learned_potentials": {"cell_angstrom": [10.5, 10.5, 29.0], "elements": "Si O O Si O O Si O O O O O O O O O O O Si Si O Si O O O O Si Si O O Si O O Si Si O Si O Si Si O O O O Si Si O O O O O O O Si Si O O O Si Si Si O O Si O O O Si O O O Si O O O O Hf O O O O Hf O O O O Hf O O O O O O Hf O Hf O O Hf O O O O Hf Hf Hf Hf Hf O Hf Hf Hf Hf O Hf Hf Hf O Hf O O O O Hf O Hf O O O O O O O O O O Hf O O Hf O Hf O O Lu O O Lu Al O O O O Al O Lu Lu Al O O O O Al O", "tags": "00100110100011011001000010011011101100100111100001101101110010010111010111121121111211222212122221221222112121112122112211122111221212221122211211111111111111111111", "positions_angstrom": [[9.808, 4.388, 6.147], [6.827, 3.411, 7.941], [7.149, 6.975, 12.274], [0.954, 9.727, 6.595], [6.502, 7.398, 5.599], [4.972, 6.413, 9.799], [2.935, 4.479, 9.233], [2.878, 5.903, 8.503], [8.335, 7.478, 9.935], [0.759, 0.532, 5.609], [5.803, 4.938, 6.151], [9.678, 7.114, 7.603], [7.268, 4.468, 13.776], [3.495, 2.118, 11.659], [9.866, 4.404, 7.762], [3.315, 8.42, 9.476], [9.448, 1.298, 12.15], [4.779, 7.23, 7.436], [6.358, 0.833, 6.583], [8.506, 0.306, 11.328], [8.28, 4.0, 5.753], [10.03, 7.358, 6.04], [0.396, 3.266, 5.655], [7.738, 0.859, 7.482], [6.22, 4.088, 10.603], [0.888, 8.255, 5.914], [6.811, 3.658, 6.345], [8.427, 7.678, 11.528], [3.034, 10.024, 11.501], [4.859, 0.7, 7.299], [0.078, 4.325, 9.238], [3.942, 7.654, 12.037], [6.139, 2.031, 13.935], [3.263, 0.778, 7.733], [5.824, 3.849, 9.13], [3.121, 4.584, 10.862], [3.914, 7.117, 8.779], [10.159, 9.804, 7.617], [6.5, 0.529, 13.374], [6.037, 6.415, 6.794], [4.265, 3.652, 8.76], [9.676, 6.848, 12.093], [6.964, 0.641, 11.807], [1.579, 3.713, 8.924], [1.98, 7.698, 15.298], [0.844, 1.93, 6.46], [7.196, 6.24, 7.953], [6.655, 10.052, 5.602], [10.175, 5.834, 5.473], [1.213, 1.228, 10.61], [9.866, 3.387, 10.306], [2.39, 1.992, 7.023], [1.409, 7.896, 11.133], [2.755, 0.946, 10.78], [7.415, 8.677, 5.996], [8.651, 9.239, 11.784], [2.552, 4.294, 15.619], [3.42, 0.927, 9.312], [9.21, 0.554, 8.129], [8.287, 7.394, 8.371], [2.861, 3.535, 12.139], [6.299, 2.237, 5.738], [8.869, 8.301, 5.352], [2.897, 8.492, 11.064], [10.222, 1.77, 7.659], [0.365, 5.756, 10.001], [5.293, 9.952, 13.551], [6.592, 3.358, 14.724], [7.6, 8.695, 7.638], [8.852, 0.4, 9.715], [2.43, 9.941, 7.263], [0.632, 6.497, 11.45], [5.516, 2.624, 18.437], [9.327, 7.493, 18.513], [7.729, 9.737, 17.676], [6.205, 9.023, 23.637], [6.232, 4.134, 17.566], [0.482, 3.23, 18.092], [2.707, 9.026, 23.639], [0.854, 5.963, 17.677], [5.358, 4.133, 15.566], [9.65, 6.455, 16.541], [8.137, 2.669, 18.801], [4.452, 6.62, 21.635], [6.413, 7.658, 19.257], [1.133, 0.369, 17.88], [4.45, 2.622, 23.211], [9.703, 6.584, 23.596], [0.954, 9.345, 21.826], [2.704, 3.771, 23.648], [9.82, 4.511, 15.789], [6.201, 1.329, 23.582], [4.535, 5.266, 17.831], [2.704, 10.46, 22.105], [0.946, 1.374, 21.626], [6.206, 10.46, 22.109], [4.45, 1.37, 21.625], [0.666, 6.752, 15.106], [9.705, 10.464, 22.112], [9.705, 9.028, 23.643], [6.234, 5.186, 19.93], [4.455, 9.343, 21.82], [7.954, 1.373, 21.63], [4.455, 7.876, 23.215], [9.885, 9.777, 17.953], [7.954, 6.33, 19.461], [0.951, 2.622, 23.216], [4.364, 1.487, 19.495], [6.198, 3.771, 23.638], [0.723, 6.724, 19.492], [9.256, 2.863, 17.137], [7.775, 9.074, 15.696], [7.956, 7.876, 23.216], [4.031, 8.162, 18.735], [6.202, 5.211, 22.115], [2.702, 5.212, 22.121], [4.574, 6.416, 19.465], [2.729, 0.203, 20.035], [0.954, 7.878, 23.221], [9.702, 1.332, 23.586], [2.45, 8.756, 14.154], [7.407, 3.055, 16.107], [2.617, 5.73, 19.829], [9.704, 5.214, 22.122], [7.957, 6.622, 21.634], [2.556, 9.518, 18.25], [9.72, 5.454, 20.078], [6.314, 0.31, 19.877], [7.954, 4.096, 21.829], [7.958, 9.345, 21.823], [2.892, 2.791, 19.222], [2.704, 6.583, 23.592], [9.472, 0.318, 19.818], [2.7, 1.329, 23.577], [0.953, 4.098, 21.834], [6.207, 6.58, 23.586], [4.355, 8.265, 13.942], [8.018, 7.047, 15.151], [4.449, 4.093, 21.823], [7.952, 2.625, 23.216], [9.701, 3.773, 23.648], [5.825, 9.258, 18.149], [0.958, 8.655, 19.192], [0.95, 6.625, 21.638], [5.157, 5.689, 11.704], [3.81, 4.33, 13.199], [5.827, 8.699, 16.203], [1.049, 1.735, 19.469], [4.004, 5.102, 14.847], [9.44, 0.973, 16.872], [7.689, 10.432, 14.319], [1.311, 3.167, 12.595], [3.339, 6.752, 15.216], [0.143, 2.295, 11.425], [1.396, 5.719, 12.597], [0.904, 4.674, 14.346], [2.332, 4.353, 17.764], [7.9, 1.232, 19.766], [5.361, 6.38, 13.965], [9.669, 8.616, 16.28], [7.952, 5.356, 17.672], [4.316, 0.146, 17.957], [7.138, 6.202, 13.904], [2.008, 8.492, 16.677]]}, "structure_after_r2SCAN": {"cell_angstrom": [10.5, 10.5, 29.0], "elements": "Si O O Si O O Si O O O O O O O O O O O Si Si O Si O O O O Si Si O O Si O O Si Si O Si O Si Si O O O O Si Si O O O O O O O Si Si O O O Si Si Si O O Si O O O Si O O O Si O O O O Hf O O O O Hf O O O O Hf O O O O O O Hf O Hf O O Hf O O O O Hf Hf Hf Hf Hf O Hf Hf Hf Hf O Hf Hf Hf O Hf O O O O Hf O Hf O O O O O O O O O O Hf O O Hf O Hf O O Lu O O Lu Al O O O O Al O Lu Lu Al O O O O Al O", "tags": "00100110100011011001000010011011101100100111100001101101110010010111010111121121111211222212122221221222112121112122112211122111221212221122211211111111111111111111", "positions_angstrom": [[9.808, 4.388, 6.147], [6.827, 3.411, 7.941], [7.076, 6.97, 12.239], [0.954, 9.727, 6.595], [6.502, 7.398, 5.599], [4.965, 6.428, 9.801], [2.923, 4.473, 9.212], [2.878, 5.903, 8.503], [8.328, 7.494, 9.932], [0.759, 0.532, 5.609], [5.803, 4.938, 6.151], [9.678, 7.114, 7.603], [7.041, 4.485, 13.688], [3.441, 2.113, 11.662], [9.866, 4.404, 7.762], [3.291, 8.422, 9.449], [9.409, 1.281, 12.153], [4.779, 7.23, 7.436], [6.358, 0.833, 6.583], [8.452, 0.315, 11.315], [8.28, 4.0, 5.753], [10.03, 7.358, 6.04], [0.396, 3.266, 5.655], [7.738, 0.859, 7.482], [6.199, 4.08, 10.605], [0.888, 8.255, 5.914], [6.811, 3.658, 6.345], [8.365, 7.682, 11.523], [2.978, 10.027, 11.473], [4.859, 0.7, 7.299], [0.059, 4.319, 9.234], [3.863, 7.651, 12.004], [5.9, 2.067, 13.844], [3.263, 0.778, 7.733], [5.822, 3.825, 9.132], [3.097, 4.574, 10.842], [3.914, 7.117, 8.779], [10.159, 9.804, 7.617], [6.354, 0.6, 13.254], [6.037, 6.415, 6.794], [4.265, 3.652, 8.76], [9.632, 6.87, 12.085], [6.903, 0.724, 11.72], [1.561, 3.709, 8.924], [1.795, 7.751, 15.146], [0.844, 1.93, 6.46], [7.196, 6.24, 7.953], [6.655, 10.052, 5.602], [10.175, 5.834, 5.473], [1.177, 1.229, 10.574], [9.832, 3.383, 10.296], [2.39, 1.992, 7.023], [1.34, 7.929, 11.062], [2.716, 0.949, 10.76], [7.415, 8.677, 5.996], [8.528, 9.25, 11.804], [2.345, 4.366, 15.505], [3.418, 0.942, 9.31], [9.21, 0.554, 8.129], [8.287, 7.394, 8.371], [2.8, 3.533, 12.114], [6.299, 2.237, 5.738], [8.869, 8.301, 5.352], [2.844, 8.498, 11.024], [10.222, 1.77, 7.659], [0.314, 5.759, 9.986], [5.194, 9.977, 13.397], [6.345, 3.389, 14.641], [7.6, 8.695, 7.638], [8.844, 0.389, 9.715], [2.43, 9.941, 7.263], [0.582, 6.534, 11.407], [5.348, 2.715, 18.418], [9.098, 7.59, 18.356], [7.484, 9.803, 17.477], [5.948, 9.107, 23.469], [6.018, 4.207, 17.481], [0.269, 3.31, 17.936], [2.449, 9.11, 23.471], [0.633, 6.034, 17.541], [5.136, 4.169, 15.504], [9.457, 6.534, 16.385], [7.955, 2.748, 18.67], [4.194, 6.704, 21.466], [6.162, 7.749, 19.067], [0.904, 0.451, 17.706], [4.192, 2.706, 23.042], [9.446, 6.668, 23.427], [0.696, 9.429, 21.657], [2.446, 3.855, 23.48], [9.584, 4.591, 15.642], [5.944, 1.414, 23.413], [4.296, 5.328, 17.697], [2.446, 10.544, 21.937], [0.688, 1.458, 21.458], [5.948, 10.545, 21.94], [4.192, 1.454, 21.457], [0.476, 6.808, 14.96], [9.447, 10.548, 21.943], [9.448, 9.112, 23.475], [5.997, 5.285, 19.767], [4.197, 9.427, 21.651], [7.696, 1.458, 21.461], [4.198, 7.96, 23.047], [9.656, 9.865, 17.778], [7.713, 6.443, 19.289], [0.694, 2.706, 23.047], [4.127, 1.538, 19.328], [5.941, 3.855, 23.47], [0.475, 6.807, 19.338], [9.042, 2.946, 16.99], [7.579, 9.141, 15.526], [7.699, 7.961, 23.048], [3.794, 8.236, 18.525], [5.944, 5.295, 21.946], [2.445, 5.296, 21.953], [4.331, 6.51, 19.294], [2.484, 0.26, 19.872], [0.697, 7.962, 23.052], [9.444, 1.416, 23.418], [2.327, 8.806, 14.03], [7.17, 3.091, 16.02], [2.374, 5.811, 19.68], [9.446, 5.298, 21.954], [7.699, 6.706, 21.465], [2.314, 9.593, 18.07], [9.462, 5.549, 19.917], [6.077, 0.36, 19.714], [7.697, 4.18, 21.66], [7.7, 9.429, 21.655], [2.668, 2.845, 19.053], [2.446, 6.667, 23.424], [9.215, 0.376, 19.663], [2.442, 1.413, 23.408], [0.695, 4.182, 21.665], [5.949, 6.665, 23.418], [4.244, 8.32, 13.907], [7.831, 7.099, 15.063], [4.192, 4.178, 21.655], [7.694, 2.709, 23.047], [9.444, 3.857, 23.48], [5.578, 9.331, 17.933], [0.736, 8.727, 19.032], [0.692, 6.709, 21.47], [5.087, 5.679, 11.685], [3.738, 4.336, 13.17], [5.588, 8.755, 15.986], [0.815, 1.802, 19.299], [3.817, 5.172, 14.778], [9.213, 1.062, 16.711], [7.544, 10.569, 14.237], [1.243, 3.183, 12.545], [3.157, 6.812, 15.156], [0.092, 2.27, 11.394], [1.373, 5.763, 12.545], [0.716, 4.694, 14.219], [2.114, 4.435, 17.635], [7.655, 1.304, 19.603], [5.21, 6.426, 13.941], [9.468, 8.713, 16.115], [7.722, 5.436, 17.533], [4.08, 0.228, 17.767], [6.969, 6.214, 13.853], [1.751, 8.568, 16.514]]}, "run_times": ["melt and quench of 2 cells with the learned potential PET-MAD, 64 runs (164 atoms): 1,995 to 9,779 s each on 4 vCPUs (AMD EPYC, Intel Xeon).", "r²SCAN relaxation, 128 runs (164 atoms): 112 to 1,323 s each on 16 vCPUs (AMD EPYC, Intel Xeon).", "HSE06 single point, 4 runs (164 atoms): 465 to 847 s each on 16 vCPUs (AMD EPYC, Intel Xeon)."]}